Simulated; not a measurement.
{"formula": "CsPaAs2", "space_group": "R-3m", "property": "electric field gradients and quadrupole couplings", "method": {"name": "r²SCAN+rVV10", "program": "dft", "known_error": "In our tests on 74 crystals, 83 quadrupole couplings of various elements lay typically 10% from the measured ones, and within 25% four times in five, though small ones can be far off."}, "notes": ["The gradients are for atoms at rest. Vzz is the tensor's principal value of largest size. A coupling is the size of eQVzz/h, for the isotope's tabulated quadrupole moment Q (Stone, IAEA, INDC(NDS)-0833, 2021). The gradients are calculated with harder PAW data than usual, which can change the gradients at elements other than Pa by about a tenth.", "Spin–orbit coupling is left out, which can move the gradients at and beside Pa. In our tests it moved some heavy elements' by next to nothing, and Bi's in Bi₂Se₃ by over half.", "The remaining notes are on the crystal's structure and ground state.", "Few compounds of Pa have been made, so a missing competing phase is likelier than usual.", "The gap in r²SCAN+rVV10 is typically 20 to 30% too narrow, by our tests."], "structure": {"cell": {"a": 4.27, "c": 24.914}, "sites": [["Cs", "3a", 0, 0, 0], ["Pa", "3b", 0, 0, 0.5], ["As", "6c", 0, 0, 0.2241]], "relaxed_in": "r²SCAN+rVV10", "starting_structure": "a calculated one from the Alexandria database"}, "values": {"sites": {"Cs": {"Vzz_1e21_V_per_m2": -16.0, "asymmetry": 0.0, "isotope": "133Cs", "quadrupole_coupling_size_MHz": 1.33, "highest_NQR_line_MHz": 0.284}, "Pa": {"Vzz_1e21_V_per_m2": 23.3, "asymmetry": 0.0, "Vzz_axis": "along c"}, "As": {"Vzz_1e21_V_per_m2": 4.37, "asymmetry": 0.0, "isotope": "75As", "quadrupole_coupling_size_MHz": 32.9, "highest_NQR_line_MHz": 16.4}}}, "ground_state": {"method": "r²SCAN+rVV10", "program": "dft", "energy_above_hull_meV_per_atom": 0, "magnetic_order": "none"}, "run_times": {"this_property": ["r²SCAN+rVV10 single point with electric field gradients (4 atoms, 338 k-points, 800 eV cutoff): 91 s on 4 vCPUs (Intel Xeon)."]}}